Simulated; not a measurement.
{"material": "amorphous Sn₃₆Zr₂₆Mg₂₀Ga₁₈ oxide", "nominal_atomic_percent": {"Ga": 6.64, "Mg": 7.38, "O": 63.1, "Sn": 13.28, "Zr": 9.59}, "how_its_cells_were_made": "The learned potential PET-MAD-S 1.6 cooled 6 melts of about 99 atoms (starting temperature 3700 to 4300 K) at 81 to 94 K/ps, with its pressure corrected to DFT's, to 45% of their starting temperature, and then to 300 K in a few ps. VASP, in r²SCAN+rVV10 without spin, then relaxed each glass's atoms and volume at 0 K. Springs kept the hot anions from pairing. So fast a quench leaves more disorder than a real glass has, and the composition may really crystallise or unmix.", "cell": "Number 1 of 6. One cell's values scatter about the glass's.", "atoms_in_the_cell": {"Ga": 6, "Mg": 7, "O": 62, "Sn": 13, "Zr": 10}, "structure": {"method": "A learned potential's quench, last relaxed in r²SCAN+rVV10 by our DFT code.", "cubic_cell_side_angstrom": 10.778, "positions_angstrom": {"Ga": [[6.1, 0.28, 7.83], [3.29, 2.07, 9.47], [1.55, 3.99, 0.71], [7.47, 7.3, 7.54], [4.55, 0.35, 1.17], [2.72, 4.69, 3.88]], "Mg": [[0.9, 7.69, 6.63], [10.09, 5.83, 9.09], [4.21, 7.3, 7.16], [5.82, 10.36, 5.02], [7.5, 5.97, 10.59], [7.3, 0.03, 0.01], [4.81, 4.82, 8.74]], "O": [[9.01, 10.55, 4.73], [0.77, 3.4, 7.12], [0.88, 9.76, 0.09], [2.35, 2.39, 0.22], [10.44, 7.78, 5.21], [10.35, 1.75, 5.4], [7.11, 4.1, 4.45], [8.86, 8.47, 7.2], [3.35, 9.03, 9.06], [8.77, 3.4, 6.38], [2.24, 0.86, 8.55], [3.43, 3.44, 8.3], [5.8, 7.65, 8.28], [6.88, 9.05, 3.86], [10.31, 7.73, 9.79], [9.37, 3.92, 9.0], [4.83, 7.17, 5.36], [8.87, 9.93, 10.19], [6.52, 4.21, 9.65], [4.83, 1.43, 10.27], [4.51, 4.54, 4.22], [4.29, 4.32, 0.04], [7.17, 10.34, 6.5], [2.86, 0.13, 1.65], [6.65, 1.42, 4.72], [7.1, 6.33, 3.17], [4.53, 7.25, 2.66], [3.35, 6.08, 8.31], [0.53, 6.05, 7.54], [1.79, 0.37, 5.97], [1.12, 5.05, 10.03], [6.16, 10.1, 9.35], [5.64, 1.58, 1.93], [2.08, 6.42, 4.27], [10.75, 1.54, 9.8], [6.05, 5.04, 7.01], [9.72, 0.14, 1.63], [8.14, 6.08, 8.69], [0.94, 9.13, 8.08], [5.76, 6.8, 0.35], [6.34, 4.01, 2.03], [0.97, 1.08, 2.94], [3.28, 7.44, 0.18], [9.45, 8.38, 2.97], [8.71, 4.71, 0.82], [2.76, 8.35, 6.3], [3.79, 1.88, 3.98], [4.18, 9.86, 4.1], [1.45, 3.64, 4.52], [5.69, 9.6, 1.01], [7.95, 7.83, 0.83], [6.98, 1.96, 7.74], [4.59, 10.75, 6.83], [1.72, 8.96, 3.59], [9.96, 5.4, 3.71], [9.62, 0.46, 7.55], [9.18, 2.87, 3.47], [2.52, 4.91, 2.01], [0.55, 7.41, 1.35], [0.09, 2.96, 1.27], [7.7, 1.95, 0.12], [7.59, 6.94, 5.73]], "Sn": [[0.39, 7.31, 3.39], [5.94, 3.0, 0.36], [1.88, 4.75, 8.16], [3.39, 8.03, 4.24], [9.79, 9.49, 8.57], [4.1, 5.92, 1.18], [2.81, 10.08, 7.37], [6.47, 7.98, 2.21], [6.11, 5.72, 5.0], [9.44, 2.9, 10.64], [8.24, 4.66, 2.78], [9.86, 0.99, 3.43], [8.6, 8.56, 4.9]], "Zr": [[0.58, 1.47, 7.39], [5.08, 8.48, 9.96], [5.59, 2.73, 3.68], [7.61, 3.99, 7.89], [10.4, 3.82, 5.09], [1.58, 8.1, 10.12], [2.58, 0.36, 3.95], [8.24, 1.29, 6.08], [1.01, 0.9, 0.81], [9.75, 8.79, 0.98]]}}, "density": {"method": "The volume that VASP's r²SCAN+rVV10 gave after the learned potential's quench.", "known_error": "It was 4% from the measured density (root mean square) in 45 oxide glasses and dense films.", "g_per_cm3": 5.35}, "thermal_conductivity": {"method": "Calculated by the harmonic theory of Allen and Feldman, in r²SCAN+rVV10 without spin, by our plane-wave PAW DFT code. That relaxed the cell's atoms again at its volume, to 0.003 eV/Å, and found its force constants by perturbation theory, at 500 eV and Γ. They were interpolated to 4×4×4 wavevectors, with the long-ranged forces of the Born charges. A mode's diffusivity sums its couplings to the others by the heat flux, and we gave that sum's delta function a Gaussian's standard deviation of 1.1 meV, which is four spacings of the lower half of the modes. The modes have Bose–Einstein statistics, and the structure is frozen at every temperature. Anharmonicity, the long free paths of sound waves, any electrons' heat and a film's interfaces are left out.", "known_error": "It usually reads low, and it failed its check on films. For about 55 bulk oxide glasses at room temperature, it gave a median 0.8 of the measured value, and 0.65 to 1.1 for eight in ten. About a quarter of those were measured as diffusivities, which we multiplied by our own heat capacities. For 19 oxide and nitride films the median was 0.8 too, but that range was 0.5 to 1.6, and it predicted the changes between one laboratory's films no better than assuming none. In–Zn and In–Ga–Zn oxides read 0.45 to 0.75, and no oxide of Hf or Zr could be checked. Other temperatures are nearly unchecked, and the cold values can be much lower still, as Si₃N₄'s was at 100 K.", "at_300_k_w_per_m_k": 0.88, "along_x_y_and_z_at_300_k_w_per_m_k": [0.956, 0.832, 0.851], "by_temperature_w_per_m_k": {"100 K": 0.449, "150 K": 0.619, "200 K": 0.737, "250 K": 0.82, "300 K": 0.88, "400 K": 0.953, "500 K": 0.994, "600 K": 1.02}}, "dielectric_response": {"method": "Perturbation theory in r²SCAN+rVV10 by our DFT code, on a shifted 2×2×2 mesh, with the ions' part from the harmonic modes at Γ. One soft mode can dominate that part in a cell.", "known_error": "These weren't themselves checked against measurements. In 356 oxide cells both constants were a median 2% above those of a method in VASP, whose static constant erred by about 25% against measured oxides. That one was 1.6 to 1.8 times too high for five of nine films with much La or Zr, and only 0.4 to 0.6 of the four highest measured constants, those of Nb₂O₅, SrTa₂O₆, LaLuO₃ and a bismuth borate.", "electronic_dielectric_constant": 3.94, "static_dielectric_constant": 18.7, "mean_born_charges_e": {"Ga": 2.94, "Mg": 2.11, "O": -2.16, "Sn": 4.05, "Zr": 4.89}}, "run_times": ["r²SCAN+rVV10 relaxation, perturbation theory with a field and Allen–Feldman sums in our DFT code (98 atoms): 534 s on 16 vCPUs (AMD EPYC)."]}